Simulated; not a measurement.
{"formula": "C16H17ClO2Sn", "space_group": "Cc", "property": "band gap", "method": {"name": "HSE06, without phonons or spin–orbit coupling, but for the values that name the coupling", "program": "dft"}, "notes": ["HSE06's band edges were sought on its k-mesh, at points where the ground state's bands lie at or near their edges, and where its own levels pointed to a narrower gap. So a place that symmetry doesn't fix is usually taken from those bands, and is only rough.", "The change that spin–orbit coupling makes to the gap is from HSE06 made self-consistent with it.", "Coordinates of k are in the reciprocal axes of the conventional cell."], "structure": {"cell": {"a": 11.899, "b": 12.24, "c": 10.725, "beta": 94.64}, "sites": [["Sn", "4a", 0.0041, 0.0581, -0.0009], ["H", "4a", -0.0244, 0.2138, 0.5441], ["H", "4a", 0.0021, 0.4353, 0.3574], ["H", "4a", 0.0522, 0.3429, 0.9168], ["H", "4a", 0.0894, 0.4825, 0.0835], ["H", "4a", 0.1446, 0.1052, 0.4553], ["H", "4a", 0.1617, 0.1489, 0.2262], ["H", "4a", 0.1602, 0.3043, 0.3731], ["H", "4a", 0.2012, 0.0213, 0.5781], ["H", "4a", 0.1988, 0.0375, 0.7989], ["H", "4a", 0.1992, 0.2973, 0.7762], ["H", "4a", 0.2601, 0.118, 0.9226], ["H", "4a", 0.2735, 0.4259, 0.6088], ["H", "4a", 0.3184, 0.0106, 0.3916], ["H", "4a", 0.3494, 0.0835, 0.6874], ["H", "4a", 0.3526, 0.2342, 0.536], ["H", "4a", 0.3419, 0.3109, 0.0988], ["H", "4a", 0.3849, 0.3884, 0.8012], ["C", "4a", 0.0062, 0.1948, 0.1218], ["C", "4a", 0.0031, 0.3683, 0.2915], ["C", "4a", 0.0926, 0.2071, 0.2169], ["C", "4a", 0.0916, 0.2938, 0.3009], ["C", "4a", 0.1326, 0.3843, 0.9279], ["C", "4a", 0.1628, 0.0205, 0.482], ["C", "4a", 0.1536, 0.4626, 0.0209], ["C", "4a", 0.2156, 0.3589, 0.8484], ["C", "4a", 0.239, 0.0343, 0.8939], ["C", "4a", 0.2576, 0.4851, 0.5342], ["C", "4a", 0.32, 0.4108, 0.862], ["C", "4a", 0.3418, 0.4893, 0.9553], ["C", "4a", 0.4175, 0.1424, 0.696], ["C", "4a", 0.4194, 0.228, 0.6111], ["C", "4a", 0.4277, 0.2839, 0.1264], ["C", "4a", 0.478, 0.3618, 0.2261], ["O", "4a", 0.0042, 0.0446, 0.6919], ["O", "4a", 0.4876, 0.3294, 0.3385], ["Cl", "4a", 0.42, 0.1447, 0.1745]], "relaxed_in": "r²SCAN+rVV10", "starting_structure": "a measured one from the Crystallography Open Database"}, "values": {"band_gap_eV": 5.42, "gap_type": "indirect, but nearly direct", "valence_top_at": "Γ", "conduction_bottom_at": "zone-boundary point k = (0, 1, 0)", "least_direct_gap_eV": 5.45, "least_direct_gap_at": "near k = (0, 0.66, 0)", "band_gap_with_spin_orbit_eV": 5.42, "least_direct_gap_with_spin_orbit_eV": 5.44}, "ground_state": {"method": "r²SCAN+rVV10", "program": "dft", "energy_above_hull_meV_per_atom": 209, "band_gap_eV": 4.64, "band_gap_with_spin_orbit_eV": 4.64, "magnetic_order": "none"}, "notes_on_the_results": {"notes": ["The remaining notes are on the crystal's structure and ground state.", "Its volume ends 8% smaller than in the measured structure from which it began. The calculation leaves out thermal and zero-point expansion."], "on_the_method": {"known_error": "In our tests on crystals other than halides to which it gave 4 to 6 eV, HSE06 missed 14 measured band gaps by 0.4 eV on average, nearly always too narrow, and 28 edges of absorption by as much, either way."}}, "run_times": {"this_property": ["HSE06 single point with band energies (74 atoms, 8 k-points, bands at 5 k-points): 67 s on 32 vCPUs (AMD EPYC).", "HSE06 single point with band energies (74 atoms, 9 k-points, bands at 2 k-points): 65 s on 16 vCPUs (AMD EPYC).", "HSE06+SOC single point with band energies (74 atoms, 9 k-points, bands at 2 k-points): 25 min on 8 vCPUs (AMD EPYC).", "Together these used 4.2 vCPU-hours."]}}